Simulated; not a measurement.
{"formula": "SrCN2", "space_group": "R-3m", "property": "relaxed structure and ground state", "method": {"name": "SCAN", "program": "VASP 6.6.1", "in_general": "The crystal is relaxed with density functional theory in VASP, a plane-wave PAW code, using SCAN, a meta-GGA functional, with spin. DFT starts from a learned potential's guess (PET-MAD or PET-OMat) where that lies near the starting structure, and from the starting structure too where the guess goes far. A few collinear magnetic orders are tried wherever a moment survives, and the relaxation keeps the starting symmetry unless such an order lowers it. All this is at 0 K, for perfectly ordered crystals, without zero-point energy, spin–orbit coupling, a Hubbard U or long-range dispersion forces. VASP gives the energies, forces and stresses, and our own optimiser moves the atoms and the cell, with the stress corrected for the finite cutoff."}, "structure": {"cell": {"a": 3.944, "c": 15.091}, "sites": [["Sr", "3a", 0, 0, 0], ["C", "3b", 0, 0, 0.5], ["N", "6c", 0, 0, 0.4187]], "relaxed_in": "SCAN", "starting_structure": "a measured one from the Crystallography Open Database", "before_relaxation": {"space_group": "R-3m", "cell": {"a": 3.973, "c": 15.028}, "sites": [["Sr", "3a", 0, 0, 0], ["C", "3b", 0, 0, 0.5], ["N", "6c", 0, 0, 0.418]]}}, "values": {"volume_Å3_per_atom": 16.94, "density_g_per_cm3": 3.13, "formation_energy_eV_per_atom": -0.972, "band_gap_eV": 3.45, "least_direct_gap_eV": 4.4, "magnetic_order": "none"}, "measured": ["Measured at an unlisted temperature: a = 3.973 Å and c = 15.028 Å (Liao and Dronskowski, Acta Crystallographica E, 2004; COD 2204347). The relaxed volume is 1.0% smaller. In the measured cell, the relaxed fractional coordinates put every atom within 0.02 Å of its measured place."], "notes_on_the_results": {"notes": ["Relaxed SrCN₂: space group R-3m, 4 atoms in the primitive cell, 16.94 Å³ per atom, 3.13 g/cm³", "Neighbours: Sr has 6 N at 2.62 Å [SrN₆ octahedron, angles 82 to 98°]. C has 2 N at 1.23 Å (180° apart). N has 1 C at 1.23 Å and 3 Sr at 2.62 Å. The shortest Sr–Sr distance is 3.94 Å.", "Formation energy: −0.972 eV per atom, from fcc Sr (space group Fm-3m, ferromagnetic in SCAN, unlike the real metal), graphite (space group P6_3/mmc) and N₂ molecules.", "Magnetism: no moments survive from a start with parallel spins.", "Band gap (SCAN): 3.45 eV, indirect, from the zone-boundary point k = (0, 0, 1.5) to Γ. The least direct gap is 4.40 eV, at a point near k = (0.02, 0, 0.67). Here k is in the reciprocal axes of the conventional cell."]}, "run_times": {"this_calculation": ["VASP, SCAN single point, 2 runs (4 atoms): 1.7 min (108 k-points, spin-polarised, light settings) and 2.0 min (320 k-points) on 4 vCPUs (AMD EPYC).", "The learned potential PET-OMat, finite-difference Hessian to precondition DFT's relaxation (4 atoms): 8 s on 4 vCPUs (Intel Xeon).", "VASP, SCAN relaxation (4 atoms, 108 k-points, 3 steps): 5.0 min on 4 vCPUs (AMD EPYC).", "VASP, SCAN single point with band energies, 2 runs (4 atoms, 196 k-points): 2.0 min (bands at 15 k-points) and 4.0 min (bands at 127 k-points) on 4 vCPUs (AMD EPYC).", "Together these used 60 vCPU-minutes."]}}